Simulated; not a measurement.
{"formula": "La2NpN4", "space_group": "Pbam", "property": "relaxed structure and formation energy", "method": {"name": "r²SCAN", "program": "dft", "known_error": "On compounds of Pa to Cm in our tests, with or without rVV10, it missed over 50 measured formation enthalpies by 0.07 to 0.08 eV per atom and 147 volumes by 2.2% on average."}, "notes": ["A learned potential took the relaxation's first steps, and DFT finished it. No distortion of lower symmetry was looked for, except any that an order of spins or orbitals brings, so the crystal may be unstable against one.", "The values with spin–orbit coupling rest on a further run, with no atom moved and the spins started along c. All the others leave it out. With Pa to Cm we haven't tested the coupling's effect on the formation energy against measurement, and it can differ much between functionals and between programs.", "The hull is built from a list of measured and predicted phases of these elements, in the same method. Most of those were relaxed by a learned potential and then loosely by DFT, which in a few left the potential's cell as it was.", "In our tests the cohesive energies of Th to Cm missed by up to 1 eV per atom.", "A label such as N1 counts that element's sites, in the structure's order.", "The formation energy is relative to double hcp La, α-Np and N₂ molecules.", "Our list of phases has no other structure of this formula, so none was compared.", "A partly filled 5f shell has several states in r²SCAN, and a calculation can end in one that is up to 0.1 eV per atom above the lowest, with another gap and another ranking of the magnetic orders.", "The moments on neptunium are the spins alone, without the orbital moment, which opposes the spin and is usually as large or larger. The real moments on neptunium, and their order, may be quite different, or they may vanish.", "Neptunium has no stable isotope, so this crystal is radioactive.", "With spin–orbit coupling a gap in r²SCAN is usually too narrow, so it needn't be nearer the real one than the gap without.", "r²SCAN can choose the wrong magnetic order, or give one to a crystal that really has none."], "structure": {"cell": {"a": 6.108, "b": 10.164, "c": 3.614}, "sites": [["La", "4g", 0.0653, 0.3229, 0], ["Np", "2b", 0, 0, 0.5], ["N", "4g", 0.2193, 0.0461, 0], ["N", "4h", 0.1335, 0.8181, 0.5]], "relaxed_in": "r²SCAN", "before_relaxation": {"source": "a calculated one from the Alexandria database", "space_group": "Pbam", "cell": {"a": 6.103, "b": 10.212, "c": 3.609}, "sites": [["La", "4g", 0.0639, 0.3231, 0], ["Np", "2b", 0, 0, 0.5], ["N", "4g", 0.2178, 0.0452, 0], ["N", "4h", 0.1359, 0.8172, 0.5]]}}, "values": {"formation_energy_eV_per_atom": -1.592, "energy_above_hull_meV_per_atom": 0, "cohesive_energy_eV_per_atom": 6.07, "band_gap_eV": 1.09, "gap_is_direct": false, "least_direct_gap_eV": 1.2, "density_g_per_cm3": 8.45, "volume_Å3_per_atom": 16.02, "magnetic_order": "antiferromagnetic", "kind_of_order_is_decided_in_this_method": true, "net_moment_μB_per_formula_unit": 0.0, "formation_energy_with_spin_orbit_eV_per_atom": -1.623, "band_gap_with_spin_orbit_eV": 0.85, "dimensions_of_bonding": 3, "is_polar": false, "nearest_neighbours_Å": {"Np–N": 2.02, "La–N": 2.5}, "neighbours": {"La": "7 N (6 at 2.50 to 2.62 and 1 at 2.97 Å), 5 La (2 at 3.39, 2 at 3.61 and 1 at 3.69 Å) and 4 Np (2 at 3.68 and 2 at 3.77 Å)", "Np": "6 N (2 at 2.02 and 4 at 2.30 Å, the nearest two 180° apart), 2 Np at 3.61 Å and 8 La (4 at 3.68 and 4 at 3.77 Å) [NpN₆ octahedron, uneven bonds, angles 76 to 104°]", "N1": "2 Np at 2.30 Å and 3 La (1 at 2.50, 1 at 2.62 and 1 at 2.97 Å)", "N2": "1 Np at 2.02 Å and 4 La (2 at 2.58 and 2 at 2.61 Å)"}, "lowest_mixture_of_other_formulas": [{"formula": "LaNpN3", "space_group": "Pnma", "share_of_atoms": 0.714, "formation_energy_eV_per_atom": -1.557, "structure_is_by_analogy": true}, {"formula": "LaN", "space_group": "I4mm", "share_of_atoms": 0.286, "formation_energy_eV_per_atom": -1.531, "structure_is_from": "our own calculations"}], "energy_above_that_mixture_meV_per_atom": -43}, "notes_on_the_results": {"notes": ["Through its 7 N, La shares faces with 2 La, edges with 3 La and 4 Np, and corners with 6 La and 2 Np. Through its 6 N, Np shares edges with 8 La and 2 Np, and corners with 4 La.", "The LaN in the mixture lies 12 meV per atom below a measured form, which is in space group Fm-3m (COD 1537959).", "The relaxed crystal is itself among the listed phases, one from Alexandria.", "Its gap is called direct or indirect in the zone of the magnetic cell, which is twice as large as the crystal's primitive cell and folds its bands. r²SCAN puts the filled 5f levels of neptunium too high and the empty ones too low, so the real gap may be much wider than r²SCAN's."]}, "run_times": {"relaxation_and_ground_state": ["The learned potential PET-OMat, first guess at the structure, which DFT may not use (14 atoms): 7 s on 4 vCPUs (Intel Xeon).", "r²SCAN single point, 8 runs: from 17 s (14 atoms, 60 k-points, light settings) to 94 s (28 atoms, 30 k-points, spin-polarised, light settings) on 4 vCPUs (Intel Xeon), summing to 6.1 min.", "r²SCAN single point, 16 runs (spin-polarised): from 10 s (28 atoms, 32 k-points, light settings) to 93 s (14 atoms, 192 k-points) on 16 vCPUs, summing to 11 min.", "r²SCAN relaxation (14 atoms, 96 k-points, spin-polarised, 9 steps): 87 s on 16 vCPUs (Intel Xeon).", "r²SCAN single point with band energies, 3 runs (28 atoms, spin-polarised): from 34 s (18 k-points, bands at 13 k-points) to 75 s (90 k-points, bands at 58 k-points) on 16 vCPUs (Intel Xeon), summing to 3.0 min.", "r²SCAN+SOC single point with band energies, 2 runs (28 atoms, 18 k-points): 4.0 min (bands at 13 k-points) and 22 min (with a search for the band edges over many further k-points) on 16 vCPUs (AMD EPYC).", "Together these used 12 vCPU-hours."]}}